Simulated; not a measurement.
{"formula": "MgRhB", "space_group": "P6_222", "property": "plasma frequency and Fermi velocity", "method": {"name": "r²SCAN", "program": "The DFT code and BoltzTraP2 26.3.1", "known_error": "In our tests on 28 metals, its plasma frequencies missed the measured ones by 13% in the median and were mostly too high, most of all in the magnets Fe and FeSn, at 1.7 and 2.6 times the measured."}, "notes": ["BoltzTraP2 interpolated the bands from 84 irreducible k-points. The sums over the Fermi surface are at 300 K, without spin–orbit coupling. The plasma frequency is Drude's, unscreened. All electrons are taken to have one mean free path λ, which isn't calculated. Correlations that make electrons heavier are left out."], "values": {"plasma_frequency_eV": 2.05, "rms_fermi_velocity_1e5_m_per_s": 3.0, "resistivity_times_mean_free_path_1e-16_ohm_m2": 37.2, "lowest_plasma_frequency_eV": 1.69, "highest_plasma_frequency_eV": 2.21, "resistivity_times_mean_free_path_along_best_axis_1e-16_ohm_m2": 31.2, "resistivity_times_mean_free_path_along_worst_axis_1e-16_ohm_m2": 60.5}, "structure": {"cell": {"a": 5.234, "c": 9.416}, "sites": [["Mg", "3a", 0, 0, 0], ["Mg", "3d", 0.5, 0, 0.5], ["Rh", "6f", 0.5, 0, 0.2141], ["B", "6i", 0.4006, 0.8012, 0]], "relaxed_in": "r²SCAN", "starting_structure": "a calculated one from the Open Quantum Materials Database"}, "ground_state": {"method": "r²SCAN", "program": "dft", "energy_above_hull_meV_per_atom": 0, "magnetic_order": "none"}, "notes_on_the_results": {"notes": ["The plasma frequency is 2.21 eV in the ab plane and 1.69 along c, with a root mean square of 2.05. On their own k-mesh, these sums have 0.22 states per eV and atom at the Fermi level.", "The resistivity times λ is 31.2 × 10⁻¹⁶ Ω m² in the ab plane and 60.5 along c, with a harmonic mean of 37.2."]}, "run_times": {"this_property": ["r²SCAN single point with band energies, 3 runs (18 atoms, 320 k-points): from 14 s (bands at 36 k-points) to 42 s (bands at 320 k-points) on 16 vCPUs (AMD EPYC), summing to 76 s.", "BoltzTraP2, band interpolation and Boltzmann transport, 2 runs (18 atoms, 6 bands): 2 s (84 irreducible k-points) and 3 s (36 irreducible k-points) on 4 vCPUs (AMD EPYC).", "Together these used 21 vCPU-minutes."]}}